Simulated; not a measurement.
{"formula": "BiScIn2O6", "space_group": "R3", "property": "spin–orbit splittings at the band edges", "method": {"name": "r²SCAN with spin–orbit coupling", "program": "dft", "known_error": "In our tests on 11 semiconductors with no atom heavier than tellurium, r²SCAN's split-off energies were typically 5% under the measured ones (in Carrier and Wei, arXiv:cond-mat/0403409), while its gaps are usually too narrow, and its spin splittings have had only one test against measurement (Sakano et al., arXiv:1205.3005)."}, "notes": ["The bands, and so the gap, were made self-consistent with spin–orbit coupling, with no atom moved.", "Coordinates of k are in the reciprocal axes of the conventional cell.", "The remaining notes are on the crystal's structure and ground state.", "With spin–orbit coupling a gap in r²SCAN is usually too narrow, so it needn't be nearer the real one than the gap without."], "values": {"r²SCAN_gap_without_the_coupling_eV": 3.08, "r²SCAN_gap_with_the_coupling_eV": 2.86, "valence_top_at": "near k = (0.23, −0.04, 1.33)", "conduction_bottom_at": "near k = (0.02, 0.07, 1.48)", "valence_spin_splitting_meV": 4, "conduction_spin_splitting_meV": 130, "conduction_spin_splitting_coefficient_α_eV_Å": 0.63}, "structure": {"cell": {"a": 5.605, "c": 14.685}, "sites": [["Bi", "3a", 0, 0, 0], ["Sc", "3a", 0, 0, 0.4883], ["In", "3a", 0, 0, 0.2759], ["In", "3a", 0, 0, 0.7814], ["O", "9b", 0.0265, 0.6689, 0.5479], ["O", "9b", 0.0344, 0.2954, 0.3859]], "relaxed_in": "r²SCAN", "starting_structure": "a calculated one from the Alexandria database"}, "ground_state": {"method": "r²SCAN", "program": "dft", "energy_above_hull_meV_per_atom": 78, "magnetic_order": "none"}, "notes_on_the_results": {"notes": ["Without the coupling, neither edge is a threefold level that lies clear of the other bands, so no split-off energy is given.", "Spins at the valence edge: the band's two branches lie 4.0 meV apart. The edge is a valley away from the k-points at which time reversal makes them meet, so it has no linear coefficient.", "Spins at the conduction edge: the band's two branches lie 133 meV apart. The edge lies 0.111 Å⁻¹ from the zone-boundary point k = (0, 0, 1.5), where time reversal makes them meet, and 32 meV lower than the band there. Near that point they part by 2αk, with a linear coefficient α of 0.63 eV Å across [0 0 1] and 0.12 along it. The spins mix Rashba's pattern with a radial one. Their component along any one axis makes up at most 49% of their squared length, with each direction of k weighted by its splitting squared. Rashba's pattern makes up 84% of the spins' squared length, with the same weights.", "The remaining notes are on the crystal's structure and ground state.", "Without spin–orbit coupling, a wide gap in r²SCAN of an oxide of Bi is typically within about 10% of the measured edge of absorption."]}, "run_times": {"this_property": ["r²SCAN+SOC single point with band energies (10 atoms, 4×4×4 k-mesh, with a search for the band edges over many further k-points): 14 s on 16 vCPUs (AMD EPYC)."]}}